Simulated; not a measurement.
{"formula": "WO3", "space_group": "Pbcm", "property": "elastic stiffness", "method": {"name": "r²SCAN, from the stresses under strains of about 1% with the atoms relaxed, at 0 K", "program": "dft", "known_error": "In our tests of r²SCAN on semiconductors and insulators without moments, the bulk modulus was typically 6% from the measured one (167 crystals), and the shear modulus 4%, mostly too high (57)."}, "notes": ["The constants are the independent ones, in Voigt's notation, with x along a and y in the plane of a and b.", "The first three moduli are a polycrystal's, as Hill's means of Reuss's and Voigt's bounds, and they give the sound speeds and the Debye temperature. The hydrostatic bulk modulus is a single crystal's, in the limit of zero pressure. The minimum conductivity is Cahill's estimate of what vibrations alone would carry in the same solid fully disordered, at high temperature, and isn't the crystal's.", "An elastically stable crystal can still have unstable vibrations.", "The values leave out spin–orbit coupling.", "The remaining notes are on the crystal's structure and ground state.", "The gap in r²SCAN is typically 20 to 30% too narrow, by our tests."], "values": {"bulk_modulus_GPa": 161, "shear_modulus_GPa": 71.3, "young_modulus_GPa": 186, "poisson_ratio": 0.31, "elastically_stable": true, "elastic_constants_GPa": {"C11": 201, "C12": 125, "C13": 90.5, "C22": 228, "C23": 95.5, "C33": 452, "C44": 73.4, "C55": 66.2, "C66": 56.4}, "density_g_per_cm3": 6.9, "hydrostatic_bulk_modulus_GPa": 155, "bulk_modulus_bounds_GPa": [155, 167], "shear_modulus_bounds_GPa": [65.4, 77.1], "universal_anisotropy_index": 0.97, "bulk_over_shear_modulus": 2.26, "young_moduli_along_x_y_z_GPa": [129, 146, 401], "linear_compressibilities_along_x_y_z_per_TPa": [3.09, 2.23, 1.12], "longitudinal_sound_speed_km_per_s": 6.09, "transverse_sound_speed_km_per_s": 3.22, "mean_sound_speed_km_per_s": 3.59, "debye_temperature_K": 444, "minimum_lattice_thermal_conductivity_W_per_m_K": 1.2}, "measured": ["Measured on WO3 (phase not stated): Debye temperature 380 K (1 to 55 K, calorimetric, heat capacity).", "Measured on WO3 (P21/c): bulk modulus 27 GPa.", "Measured on WO3 (P21/c): density 7.16 g/cm³ (specific gravity).", "Measured on WO3 (P21/c): density 7.16 g/cm³ (crystalline, approximate)."], "structure": {"cell": {"a": 3.907, "b": 7.673, "c": 7.45}, "sites": [["W", "4d", 0.0608, 0.0298, 0.25], ["O", "4a", 0, 0, 0], ["O", "4d", 0.0076, 0.2598, 0.25], ["O", "4d", 0.4906, 0.5132, 0.25]], "relaxed_in": "r²SCAN", "starting_structure": "a calculated one from the Materials Project"}, "ground_state": {"method": "r²SCAN", "program": "dft", "energy_above_hull_meV_per_atom": 0, "magnetic_order": "none"}, "run_times": {"this_property": ["r²SCAN relaxation in a fixed cell for the elastic constants, 7 runs (16 atoms, 90 k-points): from 9 s (3 steps) to 20 s (6 steps) on 16 vCPUs (AMD EPYC), summing to 94 s."]}}